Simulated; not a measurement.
{"material": "amorphous Be₀.₉Hf₀.₁O₁.₁ on Si", "family": "amorphous insulators on silicon, germanium and other cubic channels", "design": {"channel": "Si", "host": "Be", "guest": "Hf", "share": 0.1, "nitrogen": 0}, "what": "one periodic stack of amorphous Be₀.₉Hf₀.₁O₁.₁ and Si(001), with two interfaces", "formula": "Be67Hf7O97Si88", "method": "A stack is periodic, with two abrupt interfaces on Si(001), and has no native oxide, interlayer, hydrogen or fixed charge. The insulator has just enough extra anions to take the electrons of the faces' cut bonds. The insulator was melted and quenched between the faces by the learned potential PET-MAD, with every mass set to 25 u, under restraints that keep the channel whole, its back bonds free of anions, the anions apart and the film unpolarised. Then r²SCAN relaxed it for up to about eight steps at one k-point, with the channel's inner planes held, and lined up the two sides by the potentials at their atoms. The insulator's edges are medians over 6 cells of the glass alone, which PET-MAD quenched and r²SCAN relaxed. They are from PBE0 with 1/ε∞ of exact exchange, in one snapshot of PET-MAD's zero-point and 300 K vibrations. The channel's edges are HSE06's at r²SCAN's lattice, with the valence edge raised as spin–orbit coupling raises r²SCAN's. The code is our DFT code, but for the channel's lattice and spin–orbit shift and the glass's ε∞, which are VASP's.", "check_against_measurements": {"summary": "This method failed its check, against internal photoemission from one group on 12 channels and photoemission from seven groups on silicon. Between channels, a change in the insulator's conduction edge over the channel's valence edge was 0.68 eV off (root mean square), where 0.5 was allowed and predicting no change gives 0.70. A change of insulator was 0.69 eV off for electrons, against 0.64, and 0.87 for holes, against 0.92. Without silica, both were about twice as far off as predicting no change. Against internal photoemission, the conduction edges of insulators other than silica lay 0.5 eV too low on silicon, on average, and 0.5 eV too high on germanium. Barriers for holes were 0.7 eV too high on average, and Al₂O₃'s and HfO₂'s on silicon 0.9 to 2.3 eV too high. Nine of the alloy channels weren't compared, SiGe among them. The channel's gap, which the barrier for electrons subtracts, is unchecked, as are the density, the permittivity and the bonds.", "properties": {}}, "caveats": ["The potential feels no long-range field, and it sets where the ions near the interface end up, and so the interface's dipole. Melting eight pairs again in r²SCAN moved their mean barriers by up to 0.7 eV, and the standard errors leave that out.", "A stack has a gap if r²SCAN gives it over 0.3 eV at its one k-point. The others are averaged in, and the mean is unsound if they are the majority.", "By our own rule, a cell is partly crystallised if its cations' strongest Bragg peak is over half a perfect crystal's. Glassy ones have 0.15 to 0.4 of it, and some lie between.", "The hybrid's gaps of these glasses can miss those of real films by about 2 eV either way. Silica's is 9.9 eV against a measured 8.9 (Afanas'ev and Stesmans, 2000)."], "this_stack": {"electron_barrier_ev": 2.893, "hole_barrier_ev": 3.653, "r2scan_gap_at_one_k_point_ev": 1.163}, "mean_of_all_stacks": {"electron_barrier_ev": 2.727, "hole_barrier_ev": 3.819, "percent_with_a_gap": 80.0}, "partly_crystallised": false, "strongest_bragg_peak_of_the_cations": 0.131, "mean_atom_of_the_channel_faces": {"bonds_to_insulator_anions": 2.0, "bonds_to_insulator_cations": 0.062, "bonds_along_the_face": 0.0, "share_with_under_four_bonds": 0.0}, "largest_force_left_ev_angstrom": 0.086, "quench_ps": 14.4, "structure_from_learned_potential": {"lattice_angstrom": [[10.88, 0.0, 0.0], [0.0, 10.88, 0.0], [0.0, 0.0, 29.86]], "sites_fractional": [["Si", 0.9734, 0.9694, 0.4568], ["Si", 0.2698, 0.2607, 0.4573], ["Si", 0.0143, 0.5186, 0.4549], ["Si", 0.22, 0.7247, 0.4595], ["Si", 0.5192, 0.0203, 0.45], ["Si", 0.7237, 0.227, 0.4564], ["Si", 0.4754, 0.4708, 0.4591], ["Si", 0.7752, 0.758, 0.4519], ["Si", 0.1257, 0.3711, 0.4132], ["Si", 0.3746, 0.1275, 0.4075], ["Si", 0.1217, 0.8694, 0.4116], ["Si", 0.3684, 0.6187, 0.4145], ["Si", 0.6212, 0.3736, 0.4113], ["Si", 0.8739, 0.122, 0.413], ["Si", 0.6245, 0.867, 0.4108], ["Si", 0.8827, 0.6248, 0.4055], ["Si", 0.9985, 0.2485, 0.3667], ["Si", 0.2472, 0.9973, 0.3656], ["Si", 0.0034, 0.7524, 0.3621], ["Si", 0.2475, 0.4979, 0.3657], ["Si", 0.5011, 0.2512, 0.3631], ["Si", 0.7486, 0.9983, 0.3654], ["Si", 0.4943, 0.7442, 0.3666], ["Si", 0.7484, 0.4976, 0.3651], ["Si", 0.125, 0.125, 0.3188], ["Si", 0.375, 0.375, 0.3188], ["Si", 0.125, 0.625, 0.3188], ["Si", 0.375, 0.875, 0.3188], ["Si", 0.625, 0.125, 0.3188], ["Si", 0.875, 0.375, 0.3188], ["Si", 0.625, 0.625, 0.3188], ["Si", 0.875, 0.875, 0.3188], ["Si", 0.0, 0.0, 0.2733], ["Si", 0.25, 0.25, 0.2733], ["Si", 0.0, 0.5, 0.2733], ["Si", 0.25, 0.75, 0.2733], ["Si", 0.5, 0.0, 0.2733], ["Si", 0.75, 0.25, 0.2733], ["Si", 0.5, 0.5, 0.2733], ["Si", 0.75, 0.75, 0.2733], ["Si", 0.125, 0.375, 0.2277], ["Si", 0.375, 0.125, 0.2277], ["Si", 0.125, 0.875, 0.2277], ["Si", 0.375, 0.625, 0.2277], ["Si", 0.625, 0.375, 0.2277], ["Si", 0.875, 0.125, 0.2277], ["Si", 0.625, 0.875, 0.2277], ["Si", 0.875, 0.625, 0.2277], ["Si", 0.0, 0.25, 0.1822], ["Si", 0.25, 0.0, 0.1822], ["Si", 0.0, 0.75, 0.1822], ["Si", 0.25, 0.5, 0.1822], ["Si", 0.5, 0.25, 0.1822], ["Si", 0.75, 0.0, 0.1822], ["Si", 0.5, 0.75, 0.1822], ["Si", 0.75, 0.5, 0.1822], ["Si", 0.125, 0.125, 0.1366], ["Si", 0.375, 0.375, 0.1366], ["Si", 0.125, 0.625, 0.1366], ["Si", 0.375, 0.875, 0.1366], ["Si", 0.625, 0.125, 0.1366], ["Si", 0.875, 0.375, 0.1366], ["Si", 0.625, 0.625, 0.1366], ["Si", 0.875, 0.875, 0.1366], ["Si", 0.0005, 0.0029, 0.0909], ["Si", 0.2505, 0.2495, 0.0874], ["Si", 0.9982, 0.5012, 0.0901], ["Si", 0.2455, 0.7559, 0.0948], ["Si", 0.4955, 0.0034, 0.0894], ["Si", 0.7432, 0.2599, 0.0914], ["Si", 0.4963, 0.502, 0.0907], ["Si", 0.7481, 0.7518, 0.0911], ["Si", 0.1232, 0.3771, 0.0424], ["Si", 0.377, 0.1285, 0.0388], ["Si", 0.132, 0.8796, 0.0473], ["Si", 0.3655, 0.6323, 0.0506], ["Si", 0.616, 0.3814, 0.0423], ["Si", 0.8787, 0.1396, 0.049], ["Si", 0.6163, 0.8675, 0.0453], ["Si", 0.8741, 0.6329, 0.0451], ["Si", 0.9693, 0.2848, 0.9971], ["Si", 0.2725, 0.9742, 0.9975], ["Si", 0.026, 0.7385, 0.0032], ["Si", 0.2278, 0.5321, 0.0032], ["Si", 0.5232, 0.2374, 0.991], ["Si", 0.7281, 0.0272, 0.0145], ["Si", 0.4686, 0.7579, 0.9994], ["Si", 0.7603, 0.4948, 0.0008], ["O", 0.5396, 0.8927, 0.6144], ["O", 0.5599, 0.3165, 0.7703], ["O", 0.9821, 0.7905, 0.7299], ["Be", 0.5828, 0.0131, 0.6415], ["Be", 0.74, 0.0173, 0.7184], ["O", 0.8222, 0.7239, 0.6828], ["O", 0.1097, 0.2706, 0.8119], ["Be", 0.6103, 0.7864, 0.5926], ["O", 0.5011, 0.5241, 0.8063], ["O", 0.9001, 0.3117, 0.8576], ["Be", 0.8006, 0.4623, 0.767], ["Be", 0.065, 0.5532, 0.8935], ["Be", 0.798, 0.5981, 0.9096], ["O", 0.9477, 0.1215, 0.7663], ["Be", 0.6702, 0.1679, 0.6769], ["Be", 0.3865, 0.0524, 0.8248], ["O", 0.3343, 0.3138, 0.8712], ["O", 0.4262, 0.4567, 0.6102], ["Be", 0.8784, 0.8436, 0.6978], ["O", 0.1109, 0.0023, 0.6959], ["O", 0.7526, 0.7717, 0.5912], ["Be", 0.7132, 0.0973, 0.9381], ["O", 0.2008, 0.0258, 0.9555], ["O", 0.8342, 0.6048, 0.7558], ["Be", 0.8497, 0.8653, 0.5798], ["O", 0.3092, 0.4911, 0.9608], ["O", 0.0931, 0.9415, 0.8773], ["O", 0.2263, 0.4777, 0.6704], ["O", 0.3404, 0.6583, 0.6225], ["O", 0.7564, 0.2282, 0.9233], ["O", 0.746, 0.969, 0.7674], ["O", 0.5918, 0.2991, 0.8562], ["O", 0.7543, 0.2749, 0.5092], ["O", 0.4805, 0.1324, 0.8005], ["Be", 0.0962, 0.1437, 0.5227], ["Be", 0.0209, 0.7273, 0.6013], ["Be", 0.0192, 0.4046, 0.7265], ["Be", 0.6206, 0.6059, 0.5312], ["Be", 0.4091, 0.9516, 0.6121], ["O", 0.7476, 0.1984, 0.8017], ["O", 0.9118, 0.757, 0.8198], ["Be", 0.4463, 0.5748, 0.8531], ["Be", 0.9783, 0.3266, 0.8136], ["O", 0.2683, 0.9039, 0.6334], ["Be", 0.4323, 0.2536, 0.779], ["O", 0.2147, 0.187, 0.4992], ["O", 0.9392, 0.6117, 0.6064], ["O", 0.6898, 0.6581, 0.886], ["Be", 0.6345, 0.2587, 0.5452], ["Be", 0.6127, 0.3379, 0.7229], ["O", 0.6037, 0.0256, 0.6972], ["O", 0.6231, 0.1191, 0.467], ["O", 0.3726, 0.3646, 0.472], ["Hf", 0.0666, 0.0671, 0.8214], ["Be", 0.0186, 0.5923, 0.6477], ["Be", 0.3632, 0.4821, 0.7891], ["Be", 0.6038, 0.5956, 0.9209], ["O", 0.9351, 0.6044, 0.9036], ["Hf", 0.9738, 0.1261, 0.6932], ["O", 0.7109, 0.4358, 0.7241], ["O", 0.5423, 0.6731, 0.7112], ["O", 0.1297, 0.4548, 0.7554], ["Be", 0.8648, 0.8901, 0.9467], ["Be", 0.2509, 0.9386, 0.6906], ["Hf", 0.4846, 0.2773, 0.6188], ["O", 0.2249, 0.8121, 0.7216], ["O", 0.9776, 0.813, 0.9591], ["O", 0.1063, 0.0701, 0.5776], ["O", 0.8841, 0.0237, 0.84], ["O", 0.1266, 0.684, 0.7842], ["O", 0.5445, 0.6751, 0.5687], ["O", 0.9191, 0.4637, 0.4959], ["O", 0.1144, 0.6204, 0.4751], ["Be", 0.5984, 0.4215, 0.8077], ["Be", 0.4175, 0.5525, 0.941], ["O", 0.0988, 0.9117, 0.7835], ["O", 0.1219, 0.6311, 0.9859], ["Be", 0.4483, 0.6031, 0.5946], ["O", 0.6854, 0.1104, 0.6283], ["O", 0.5021, 0.6636, 0.9573], ["O", 0.3097, 0.7789, 0.8109], ["O", 0.1146, 0.7041, 0.6424], ["Be", 0.8354, 0.2312, 0.7587], ["Be", 0.9187, 0.6581, 0.7178], ["O", 0.7199, 0.5376, 0.9504], ["Be", 0.8777, 0.2688, 0.9065], ["O", 0.7941, 0.9966, 0.9659], ["O", 0.0274, 0.0186, 0.5042], ["Be", 0.2139, 0.6572, 0.8288], ["Be", 0.4895, 0.9817, 0.7264], ["O", 0.5129, 0.2782, 0.9384], ["Be", 0.6299, 0.7452, 0.8511], ["O", 0.7832, 0.1819, 0.712], ["Be", 0.3211, 0.5216, 0.637], ["O", 0.8692, 0.8655, 0.4704], ["Be", 0.6227, 0.2222, 0.9007], ["O", 0.7362, 0.4445, 0.8133], ["O", 0.5413, 0.5163, 0.5034], ["Be", 0.8152, 0.5561, 0.5127], ["Be", 0.3955, 0.8271, 0.8475], ["Hf", 0.9933, 0.783, 0.8802], ["O", 0.4441, 0.0879, 0.6322], ["O", 0.3589, 0.0228, 0.7088], ["O", 0.3412, 0.5854, 0.751], ["Be", 0.7963, 0.6328, 0.5992], ["O", 0.1355, 0.1699, 0.8867], ["O", 0.6153, 0.0745, 0.902], ["Hf", 0.1818, 0.6065, 0.7212], ["Be", 0.0924, 0.2933, 0.9075], ["Be", 0.7662, 0.3187, 0.8352], ["O", 0.4843, 0.7184, 0.8531], ["O", 0.4539, 0.983, 0.4979], ["O", 0.9976, 0.5475, 0.6965], ["Be", 0.0918, 0.8906, 0.7279], ["Be", 0.1887, 0.3456, 0.7785], ["O", 0.9925, 0.2446, 0.5414], ["O", 0.0744, 0.2905, 0.6963], ["O", 0.1374, 0.6677, 0.8742], ["Hf", 0.4802, 0.7039, 0.7721], ["Be", 0.8011, 0.6905, 0.7951], ["Be", 0.2117, 0.8132, 0.7766], ["Be", 0.0043, 0.1736, 0.5867], ["O", 0.5111, 0.8877, 0.7655], ["Be", 0.2052, 0.3345, 0.6771], ["O", 0.4869, 0.5036, 0.8991], ["Be", 0.4356, 0.0784, 0.5386], ["O", 0.9274, 0.1704, 0.629], ["O", 0.3377, 0.9864, 0.5628], ["O", 0.8327, 0.8615, 0.8999], ["O", 0.2542, 0.0944, 0.8214], ["O", 0.9136, 0.3605, 0.7652], ["O", 0.9934, 0.8357, 0.5729], ["O", 0.3273, 0.3427, 0.7771], ["O", 0.7381, 0.6665, 0.4933], ["Be", 0.9949, 0.9727, 0.5559], ["Be", 0.2537, 0.4306, 0.8699], ["Be", 0.3477, 0.9028, 0.5187], ["O", 0.4237, 0.9575, 0.861], ["Be", 0.3624, 0.1246, 0.6732], ["O", 0.99, 0.2647, 0.9427], ["Be", 0.8145, 0.0894, 0.6108], ["O", 0.5064, 0.1922, 0.5519], ["Be", 0.646, 0.8888, 0.7898], ["Be", 0.2165, 0.9911, 0.5927], ["O", 0.2982, 0.5362, 0.8378], ["Be", 0.6954, 0.4598, 0.5944], ["Be", 0.787, 0.94, 0.8615], ["O", 0.6301, 0.1252, 0.9899], ["Be", 0.8219, 0.0642, 0.7952], ["O", 0.665, 0.7292, 0.7963], ["Be", 0.2451, 0.7568, 0.6324], ["Be", 0.2405, 0.2143, 0.8514], ["O", 0.8559, 0.0059, 0.5724], ["Hf", 0.6956, 0.5989, 0.6958], ["O", 0.6547, 0.9003, 0.846], ["O", 0.2761, 0.7961, 0.5023], ["Be", 0.5592, 0.9804, 0.8721], ["O", 0.3125, 0.2527, 0.6613], ["O", 0.8665, 0.3916, 0.9956], ["O", 0.1256, 0.4252, 0.8929], ["O", 0.6443, 0.3354, 0.5877], ["Be", 0.15, 0.0394, 0.9094], ["Be", 0.0133, 0.7787, 0.7831], ["O", 0.855, 0.9744, 0.6874], ["Be", 0.467, 0.3483, 0.8906], ["O", 0.7044, 0.5483, 0.6334], ["Be", 0.6014, 0.2102, 0.8078], ["Be", 0.8956, 0.3241, 0.5191], ["O", 0.7473, 0.5361, 0.5556], ["O", 0.5712, 0.2778, 0.6785], ["O", 0.3751, 0.8678, 0.9827]]}, "structure_after_r2scan": {"lattice_angstrom": [[10.88, 0.0, 0.0], [0.0, 10.88, 0.0], [0.0, 0.0, 29.86]], "sites_fractional": [["Si", 0.9736, 0.9691, 0.4554], ["Si", 0.2715, 0.2607, 0.4566], ["Si", 0.0163, 0.5189, 0.4539], ["Si", 0.2208, 0.7243, 0.4585], ["Si", 0.5205, 0.0198, 0.4485], ["Si", 0.7242, 0.2261, 0.455], ["Si", 0.4761, 0.4697, 0.4578], ["Si", 0.7764, 0.7582, 0.4509], ["Si", 0.126, 0.3703, 0.4128], ["Si", 0.3748, 0.1269, 0.407], ["Si", 0.1223, 0.8692, 0.4113], ["Si", 0.3692, 0.6185, 0.4143], ["Si", 0.6217, 0.3733, 0.4107], ["Si", 0.8752, 0.1224, 0.4124], ["Si", 0.6247, 0.8655, 0.4102], ["Si", 0.8833, 0.6243, 0.405], ["Si", 0.9991, 0.2488, 0.3659], ["Si", 0.2472, 0.997, 0.365], ["Si", 0.0038, 0.7524, 0.3617], ["Si", 0.2478, 0.4982, 0.3654], ["Si", 0.5013, 0.2508, 0.3627], ["Si", 0.7485, 0.9983, 0.365], ["Si", 0.4939, 0.7436, 0.366], ["Si", 0.7484, 0.4975, 0.3646], ["Si", 0.125, 0.125, 0.3188], ["Si", 0.375, 0.375, 0.3188], ["Si", 0.125, 0.625, 0.3188], ["Si", 0.375, 0.875, 0.3188], ["Si", 0.625, 0.125, 0.3188], ["Si", 0.875, 0.375, 0.3188], ["Si", 0.625, 0.625, 0.3188], ["Si", 0.875, 0.875, 0.3188], ["Si", 0.0, 0.0, 0.2733], ["Si", 0.25, 0.25, 0.2733], ["Si", 0.0, 0.5, 0.2733], ["Si", 0.25, 0.75, 0.2733], ["Si", 0.5, 0.0, 0.2733], ["Si", 0.75, 0.25, 0.2733], ["Si", 0.5, 0.5, 0.2733], ["Si", 0.75, 0.75, 0.2733], ["Si", 0.125, 0.375, 0.2277], ["Si", 0.375, 0.125, 0.2277], ["Si", 0.125, 0.875, 0.2277], ["Si", 0.375, 0.625, 0.2277], ["Si", 0.625, 0.375, 0.2277], ["Si", 0.875, 0.125, 0.2277], ["Si", 0.625, 0.875, 0.2277], ["Si", 0.875, 0.625, 0.2277], ["Si", 0.0, 0.25, 0.1822], ["Si", 0.25, 0.0, 0.1822], ["Si", 0.0, 0.75, 0.1822], ["Si", 0.25, 0.5, 0.1822], ["Si", 0.5, 0.25, 0.1822], ["Si", 0.75, 0.0, 0.1822], ["Si", 0.5, 0.75, 0.1822], ["Si", 0.75, 0.5, 0.1822], ["Si", 0.125, 0.125, 0.1366], ["Si", 0.375, 0.375, 0.1366], ["Si", 0.125, 0.625, 0.1366], ["Si", 0.375, 0.875, 0.1366], ["Si", 0.625, 0.125, 0.1366], ["Si", 0.875, 0.375, 0.1366], ["Si", 0.625, 0.625, 0.1366], ["Si", 0.875, 0.875, 0.1366], ["Si", 0.0025, 0.0014, 0.091], ["Si", 0.2522, 0.2479, 0.0876], ["Si", 0.0001, 0.4995, 0.09], ["Si", 0.2473, 0.7538, 0.0945], ["Si", 0.4964, 0.0021, 0.0897], ["Si", 0.7459, 0.2579, 0.0914], ["Si", 0.4984, 0.5, 0.0908], ["Si", 0.7502, 0.7495, 0.0914], ["Si", 0.1264, 0.3752, 0.0419], ["Si", 0.3786, 0.1265, 0.0385], ["Si", 0.1328, 0.8773, 0.047], ["Si", 0.3682, 0.6293, 0.0505], ["Si", 0.6195, 0.3801, 0.0422], ["Si", 0.8821, 0.1377, 0.0487], ["Si", 0.6172, 0.8642, 0.0462], ["Si", 0.877, 0.6319, 0.0449], ["Si", 0.9716, 0.2829, 0.9968], ["Si", 0.275, 0.9703, 0.9979], ["Si", 0.0302, 0.7347, 0.0027], ["Si", 0.2319, 0.5299, 0.0024], ["Si", 0.5299, 0.2332, 0.9923], ["Si", 0.7314, 0.0219, 0.0159], ["Si", 0.4708, 0.7562, 0.0], ["Si", 0.765, 0.4927, 0.0012], ["O", 0.5429, 0.8894, 0.6136], ["O", 0.5612, 0.3166, 0.7691], ["O", 0.9868, 0.7894, 0.7296], ["Be", 0.5871, 0.0098, 0.6403], ["Be", 0.745, 0.0129, 0.7168], ["O", 0.8289, 0.7222, 0.6816], ["O", 0.1004, 0.2643, 0.8093], ["Be", 0.6126, 0.784, 0.5908], ["O", 0.5054, 0.5238, 0.8057], ["O", 0.8967, 0.311, 0.8576], ["Be", 0.8055, 0.4606, 0.7654], ["Be", 0.0714, 0.5506, 0.8934], ["Be", 0.8039, 0.5953, 0.9095], ["O", 0.9501, 0.1168, 0.7639], ["Be", 0.6745, 0.1647, 0.6755], ["Be", 0.3942, 0.0478, 0.8232], ["O", 0.3466, 0.3115, 0.8734], ["O", 0.4299, 0.4549, 0.6095], ["Be", 0.8848, 0.8419, 0.6965], ["O", 0.1156, 0.999, 0.6949], ["O", 0.7547, 0.7704, 0.5888], ["Be", 0.7189, 0.0871, 0.9395], ["O", 0.2033, 0.0195, 0.9553], ["O", 0.8391, 0.6032, 0.7547], ["Be", 0.8526, 0.8625, 0.5766], ["O", 0.3132, 0.4905, 0.9594], ["O", 0.0976, 0.9411, 0.8763], ["O", 0.2339, 0.4749, 0.671], ["O", 0.346, 0.6565, 0.6231], ["O", 0.7645, 0.2161, 0.9246], ["O", 0.7523, 0.9645, 0.7657], ["O", 0.6067, 0.2881, 0.8577], ["O", 0.7562, 0.2734, 0.5079], ["O", 0.4861, 0.1313, 0.7994], ["Be", 0.098, 0.1433, 0.521], ["Be", 0.0239, 0.7229, 0.597], ["Be", 0.0235, 0.4001, 0.7264], ["Be", 0.6217, 0.6048, 0.5295], ["Be", 0.4129, 0.9493, 0.6112], ["O", 0.7506, 0.1962, 0.7994], ["O", 0.9167, 0.756, 0.8193], ["Be", 0.4548, 0.5724, 0.8534], ["Be", 0.9731, 0.3246, 0.813], ["O", 0.2725, 0.902, 0.6324], ["Be", 0.4343, 0.2529, 0.7793], ["O", 0.2178, 0.1874, 0.4989], ["O", 0.9404, 0.6093, 0.6045], ["O", 0.6965, 0.6583, 0.8861], ["Be", 0.6384, 0.2573, 0.5442], ["Be", 0.6153, 0.3345, 0.7212], ["O", 0.6085, 0.0216, 0.6959], ["O", 0.6238, 0.1185, 0.4658], ["O", 0.3729, 0.3649, 0.4717], ["Hf", 0.0726, 0.0685, 0.8203], ["Be", 0.02, 0.5954, 0.6462], ["Be", 0.3661, 0.4804, 0.79], ["Be", 0.6105, 0.597, 0.9215], ["O", 0.9405, 0.6006, 0.9026], ["Hf", 0.9787, 0.124, 0.6924], ["O", 0.7105, 0.4359, 0.7232], ["O", 0.5471, 0.6721, 0.7112], ["O", 0.1317, 0.452, 0.756], ["Be", 0.8711, 0.8867, 0.9463], ["Be", 0.2552, 0.9358, 0.6897], ["Hf", 0.4884, 0.2744, 0.6172], ["O", 0.2294, 0.8084, 0.7209], ["O", 0.9835, 0.8076, 0.9577], ["O", 0.1087, 0.0667, 0.5764], ["O", 0.8898, 0.0254, 0.8385], ["O", 0.1313, 0.6825, 0.7846], ["O", 0.5456, 0.6735, 0.5673], ["O", 0.9212, 0.4631, 0.4951], ["O", 0.1153, 0.6203, 0.4745], ["Be", 0.6053, 0.4292, 0.7996], ["Be", 0.4244, 0.5508, 0.9413], ["O", 0.1058, 0.9109, 0.7827], ["O", 0.1263, 0.6284, 0.9849], ["Be", 0.4517, 0.6008, 0.5941], ["O", 0.6888, 0.1076, 0.6268], ["O", 0.5067, 0.6638, 0.9572], ["O", 0.3151, 0.7769, 0.8108], ["O", 0.1174, 0.7036, 0.638], ["Be", 0.8372, 0.2288, 0.7568], ["Be", 0.9236, 0.657, 0.717], ["O", 0.7247, 0.5378, 0.9507], ["Be", 0.8816, 0.264, 0.9064], ["O", 0.7959, 0.9862, 0.9675], ["O", 0.0293, 0.0191, 0.5026], ["Be", 0.2197, 0.6549, 0.8294], ["Be", 0.4948, 0.9797, 0.7256], ["O", 0.5223, 0.2734, 0.9393], ["Be", 0.6368, 0.7439, 0.8507], ["O", 0.7867, 0.1804, 0.7099], ["Be", 0.3274, 0.5196, 0.6374], ["O", 0.8689, 0.8663, 0.4698], ["Be", 0.6313, 0.2116, 0.9021], ["O", 0.739, 0.4433, 0.8114], ["O", 0.5429, 0.5152, 0.502], ["Be", 0.8159, 0.5551, 0.5111], ["Be", 0.4002, 0.824, 0.8479], ["Hf", 0.9993, 0.7807, 0.8804], ["O", 0.4485, 0.0851, 0.6311], ["O", 0.3641, 0.0194, 0.7076], ["O", 0.3456, 0.5821, 0.7514], ["Be", 0.7979, 0.6321, 0.5976], ["O", 0.1468, 0.1689, 0.8879], ["O", 0.6197, 0.0646, 0.9038], ["Hf", 0.186, 0.6019, 0.7218], ["Be", 0.0994, 0.2912, 0.9079], ["Be", 0.7599, 0.3176, 0.8364], ["O", 0.4907, 0.7165, 0.853], ["O", 0.4556, 0.9817, 0.4967], ["O", 0.0037, 0.5487, 0.6952], ["Be", 0.0971, 0.8887, 0.7275], ["Be", 0.1879, 0.3408, 0.7799], ["O", 0.9951, 0.2434, 0.5406], ["O", 0.0792, 0.2891, 0.6957], ["O", 0.1441, 0.6657, 0.8745], ["Hf", 0.4839, 0.7033, 0.7718], ["Be", 0.807, 0.6881, 0.7946], ["Be", 0.2159, 0.81, 0.7765], ["Be", 0.0079, 0.172, 0.5858], ["O", 0.5166, 0.8866, 0.765], ["Be", 0.2094, 0.3319, 0.6762], ["O", 0.4961, 0.502, 0.8995], ["Be", 0.4388, 0.0767, 0.5373], ["O", 0.931, 0.1676, 0.6281], ["O", 0.3415, 0.9848, 0.5619], ["O", 0.8399, 0.8636, 0.899], ["O", 0.2632, 0.0954, 0.8226], ["O", 0.9143, 0.3583, 0.7632], ["O", 0.9948, 0.8309, 0.5684], ["O", 0.3279, 0.3409, 0.7793], ["O", 0.7387, 0.6667, 0.4924], ["Be", 0.9981, 0.9707, 0.5539], ["Be", 0.263, 0.4277, 0.8712], ["Be", 0.3502, 0.9013, 0.5176], ["O", 0.4309, 0.9546, 0.8598], ["Be", 0.3675, 0.1223, 0.6721], ["O", 0.9958, 0.2607, 0.9424], ["Be", 0.8189, 0.0857, 0.6102], ["O", 0.5097, 0.1906, 0.5507], ["Be", 0.6524, 0.8861, 0.7888], ["Be", 0.2202, 0.99, 0.5917], ["O", 0.3057, 0.5342, 0.8388], ["Be", 0.698, 0.4591, 0.5933], ["Be", 0.7944, 0.9402, 0.8604], ["O", 0.6341, 0.1195, 0.991], ["Be", 0.8271, 0.0619, 0.7934], ["O", 0.6701, 0.7263, 0.796], ["Be", 0.2487, 0.755, 0.6309], ["Be", 0.2627, 0.2023, 0.8581], ["O", 0.8598, 0.0034, 0.5714], ["Hf", 0.7002, 0.5994, 0.6946], ["O", 0.6621, 0.8993, 0.8448], ["O", 0.2768, 0.7953, 0.5015], ["Be", 0.5659, 0.975, 0.872], ["O", 0.3141, 0.2483, 0.6593], ["O", 0.8703, 0.3903, 0.9929], ["O", 0.1324, 0.4222, 0.8922], ["O", 0.6488, 0.3337, 0.587], ["Be", 0.1534, 0.0359, 0.9094], ["Be", 0.0182, 0.7779, 0.7829], ["O", 0.8593, 0.9718, 0.6853], ["Be", 0.4809, 0.346, 0.8922], ["O", 0.706, 0.5487, 0.6321], ["Be", 0.6066, 0.2083, 0.8076], ["Be", 0.898, 0.323, 0.518], ["O", 0.7487, 0.5346, 0.5542], ["O", 0.5742, 0.2729, 0.6774], ["O", 0.3768, 0.8639, 0.9824]]}, "definitions": "The barrier for holes is the channel's valence edge less the insulator's, and that for electrons is the insulator's conduction edge less the channel's. By our own rule, the glass's valence edge passes over one filled level for every 20 anions, which in oxides usually puts it 0.2 to 0.7 eV under the highest, and with nitrogen can put it further. Its conduction edge passes over up to as many empty levels that are spread over fewer than ten atoms.", "run_times": ["r²SCAN and HSE06 on the channel's crystal in our DFT code (8 atoms): 26 s on 16 vCPUs (Intel Xeon).", "melt, quench and vibrations of the glass with PET-MAD, 6 runs (141 atoms): 4,063 to 6,472 s each on 4 vCPUs (AMD EPYC).", "r²SCAN relaxation of the glass in our DFT code, 6 runs (141 atoms): 141 to 442 s each on 16 vCPUs (AMD EPYC, Intel Xeon).", "levels of the glass in our DFT code, once with HSE06 and twice with dielectric-dependent PBE0, 6 runs (141 atoms): 190 to 374 s each on 16 vCPUs (AMD EPYC).", "melt and quench of the insulator on the channel with PET-MAD, 10 runs (259 atoms): 1,436 to 1,662 s each on 16 vCPUs (AMD EPYC).", "r²SCAN relaxation of the stack in our DFT code, 10 runs (259 atoms): 116 to 471 s each on 16 vCPUs (AMD EPYC, Intel Xeon)."]}